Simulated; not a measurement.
{"formula": "Zn2GeS4", "space_group": "I-42m", "property": "lattice thermal conductivity", "of": {"temperature_K": 300}, "method": {"name": "the phonons' Boltzmann equation with three-phonon, four-phonon and isotope scattering, and wave-like tunnelling between branches, on forces from r²SCAN", "program": "The DFT code, phono3py 4.13 and FourPhonon 1.3, with our own scripts for the force constants", "known_error": "In our test of r²SCAN near 300 K on 44 crystals that are bonded in three dimensions, it lay typically 13% above single crystals' measured values and 50% above polycrystals', and one in ten was off by a factor of 2."}, "notes": ["The conductivity is a mean over directions, for the perfect lattice as it is at 0 K, whether or not that survives to this temperature.", "The force constants were fitted to the forces in 148 randomly displaced supercells, with Born charges found by perturbation theory with r²SCAN.", "The strongest bonds set the cubic forces' share, which says little of a loosely held atom.", "The carriers' medians are weighted by the heat that each mode carries, and that of the free path needn't be the product of the other two. These medians follow whichever modes still carry the heat, so more scattering can raise them.", "Branches are counted from the lowest at each wavevector.", "The phonons' mesh has 1,694 wavevectors, and a listed mode's share of the heat is that of all its equivalent wavevectors together. The modes nearest Γ also stand for the longer waves that the mesh misses, so their shares, and those of the lowest frequencies, depend on the mesh.", "Tunnelling between branches is in the conductivity, and is left out of the shares of the heat and of the medians.", "The grains' walls are taken to scatter every phonon. The values by axis within one grain include tunnelling.", "The crystal is taken as perfectly ordered, and any mixing of its elements on one kind of site, as in a solid solution, would usually lower the conductivity, and greatly if their masses differ widely.", "Wavevectors q are in the reciprocal axes of the conventional cell.", "The remaining notes are on the crystal's structure and ground state.", "The gap in r²SCAN is typically 20 to 30% too narrow, by our tests."], "values": {"conductivity_W_per_m_K": 12, "conductivity_by_axis_W_per_m_K": {"a": 10, "b": 10, "c": 17}, "isotopically_pure_conductivity_W_per_m_K": 13, "conductivity_in_100_nm_grains_W_per_m_K": 5.2, "conductivity_by_axis_within_one_100_nm_grain_W_per_m_K": {"a": 4.1, "b": 4.1, "c": 7.2}, "frequency_below_which_heat_is_carried_in_100_nm_grains_cm-1": {"50%": 60, "90%": 93}, "percent_of_heat_by_the_lowest_three_branches_in_100_nm_grains": 90, "lattice_thermal_diffusivity_mm2_per_s": 7.2, "isochoric_heat_capacity_MJ_per_m3_K": 1.74, "heat_carriers": {"median_free_path_nm": 160, "median_speed_km_per_s": 2.7, "median_lifetime_ps": 50, "percent_of_heat_capacity_that_carries_half_the_heat": 0.95}, "frequency_below_which_heat_is_carried_cm-1": {"50%": 47, "90%": 78}, "percent_of_heat_by_frequency_cm-1": {"0 to 20": 9, "20 to 30": 14, "30 to 40": 15, "40 to 50": 16, "50 to 60": 15, "60 to 70": 13, "70 to 80": 10, "80 to 90": 4, "over 90": 5}, "percent_of_heat_by_branch": {"1": 36, "2": 27, "3": 33, "4": 1, "5": 1, "6": 1, "7 to 21": 2}, "modes_that_carry_the_most_heat": [{"branch": 3, "at": "q = (1/11, 0, 1/7)", "equivalent_wavevectors": 8, "frequency_cm-1": 37, "speed_km_per_s": 4.9, "lifetime_ps": 92, "percent_of_heat": 3.7}, {"branch": 3, "at": "q = (1/11, 0, 0)", "equivalent_wavevectors": 4, "frequency_cm-1": 24, "speed_km_per_s": 4.2, "lifetime_ps": 190, "percent_of_heat": 3.6}, {"branch": 3, "at": "q = (0, 0, 1/7)", "equivalent_wavevectors": 2, "frequency_cm-1": 22, "speed_km_per_s": 4.5, "lifetime_ps": 300, "percent_of_heat": 2.6}, {"branch": 3, "at": "q = (1/11, 1/11, 1/7)", "equivalent_wavevectors": 8, "frequency_cm-1": 47, "speed_km_per_s": 4.9, "lifetime_ps": 63, "percent_of_heat": 2.2}, {"branch": 1, "at": "q = (1/11, 0, 1/7)", "equivalent_wavevectors": 8, "frequency_cm-1": 15, "speed_km_per_s": 2.1, "lifetime_ps": 270, "percent_of_heat": 2.0}, {"branch": 1, "at": "q = (1/11, 0, 0)", "equivalent_wavevectors": 4, "frequency_cm-1": 15, "speed_km_per_s": 2.7, "lifetime_ps": 250, "percent_of_heat": 1.9}, {"branch": 3, "at": "q = (1/11, 1/11, 0)", "equivalent_wavevectors": 4, "frequency_cm-1": 35, "speed_km_per_s": 4.3, "lifetime_ps": 120, "percent_of_heat": 1.9}, {"branch": 3, "at": "q = (2/11, 1/11, 1/7)", "equivalent_wavevectors": 16, "frequency_cm-1": 62, "speed_km_per_s": 4.2, "lifetime_ps": 40, "percent_of_heat": 1.8}], "heat_capacity_weighted_anharmonic_linewidth_percent_of_frequency": 1.4, "cubic_forces_at_classical_thermal_displacements_percent_of_harmonic": 17, "four_phonon_percent_of_heat_carrying_phonons_scattering": 10, "tunnelling_percent_of_conductivity": 1}, "structure": {"cell": {"a": 5.456, "c": 9.988}, "sites": [["Zn", "4d", 0, 0.5, 0.25], ["Ge", "2a", 0, 0, 0], ["S", "8i", 0.2445, 0.2445, 0.1179]], "relaxed_in": "r²SCAN", "starting_structure": "a calculated one from the Materials Project"}, "ground_state": {"method": "r²SCAN", "program": "dft", "energy_above_hull_meV_per_atom": 7, "magnetic_order": "none"}, "notes_on_the_results": {"notes": ["The conductivity would be 12% higher without four-phonon scattering, and 1% lower in the relaxation-time approximation.", "Our own correction for the longest sound waves, which phono3py's mesh samples poorly, gives 11% of the conductivity.", "By the fitted force constants, the lowest optical mode at Γ is 103 cm⁻¹, moving the atoms mostly along c, with 90% of its kinetic energy on Zn; and the lowest mode of the waves that double the cell, at q = (1/2, 0, 1/2), is 57 cm⁻¹, with 44% of its kinetic energy on Zn, 31% on S and 25% on Ge. A mode can be low because its atoms are heavy, so these shares needn't show which atom is held most loosely.", "A separate calculation of its harmonic spectrum, by frozen waves, found no imaginary mode at its own wavevectors."]}, "run_times": {"this_property": ["Drawing of randomly displaced supercells: 1 s on 4 vCPUs (AMD EPYC).", "r²SCAN single point, 46 runs: from 6 s (35 atoms, 12 k-points) to 12 s (35 atoms, 24 k-points) on 16 vCPUs (AMD EPYC), summing to 6.2 min.", "r²SCAN single point, 106 runs: from 7 s (21 atoms, 12 k-points) to 18 s (28 atoms, 12 k-points) on 4 vCPUs (AMD EPYC), summing to 25 min.", "r²SCAN DFPT permittivity and Born charges with their ground state (7 atoms, 5×5×5 k-mesh, further k-points of its own for the field's response): 35 s on 4 vCPUs (Intel Xeon Platinum 8259CL).", "phono3py and FourPhonon, phonon Boltzmann transport with three-phonon scattering and randomly sampled four-phonon processes, after a fit of force constants to given forces (7 atoms, 1,694 three-phonon q-points): 3.8 min on 16 vCPUs (AMD EPYC).", "Together these used 4.3 vCPU-hours."]}}